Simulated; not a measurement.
{"formula": "KIn5S8", "space_group": "C2/m", "property": "infrared spectrum", "method": {"name": "r²SCAN, from the harmonic vibrations at Γ and the Born charges", "program": "dft", "known_error": "In our tests of r²SCAN on 200 measured infrared and Raman lines of 41 crystals, half of the frequencies were within 1.6% and nine in ten within 7%, soft ones worst, but no intensity was compared with a measurement."}, "notes": ["By symmetry, the optical modes are 12Ag + 6Bg, seen in Raman spectra alone; and 7Au + 14Bu, seen in infrared spectra alone.", "Only a few kinds of bond are examined in naming a mode's motion, so it may also stretch others.", "The lines are at their harmonic, transverse frequencies, and a negative one is imaginary. Stability away from Γ wasn't calculated. Intensities are areas, averaged over directions and for a mole of the formula as it's written. A relative one has the largest as 100, and is null where symmetry forbids the line. Brackets give the direction of the field that is absorbed. Only the main shares of the kinetic energy are given.", "The remaining notes are on the crystal's structure and ground state.", "The gap in r²SCAN is typically 20 to 30% too narrow, by our tests."], "caution": "Some of these results are doubtful; see the notes after them.", "values": {"infrared_active_lines": 21, "strongest_line_cm-1": null, "as_calculated_for_the_unstable_structure": {"strongest_line_cm-1": 226, "its_intensity_km_per_mol": 1124, "total_intensity_km_per_mol": 5608, "highest_polar_longitudinal_frequency_cm-1": 368, "lines": [{"frequency_cm-1": -28, "symmetry": "Bu (⊥ b)", "relative_intensity": 7, "raman_active": false, "kinetic_energy": "K 94%"}, {"frequency_cm-1": 29, "symmetry": "Au (∥ b)", "relative_intensity": 3, "raman_active": false, "kinetic_energy": "In 74%, S 22%"}, {"frequency_cm-1": 39, "symmetry": "Ag", "relative_intensity": null, "raman_active": true, "kinetic_energy": "In 77%, S 23%"}, {"frequency_cm-1": 47, "symmetry": "Bg", "relative_intensity": null, "raman_active": true, "kinetic_energy": "In 87%"}, {"frequency_cm-1": 51, "symmetry": "Bu (⊥ b)", "relative_intensity": 1, "raman_active": false, "kinetic_energy": "In 78%, S 17%"}, {"frequency_cm-1": 72, "symmetry": "Au (∥ b)", "relative_intensity": 1, "raman_active": false, "kinetic_energy": "K 84%"}, {"frequency_cm-1": 72, "symmetry": "Ag", "relative_intensity": null, "raman_active": true, "kinetic_energy": "In 87%"}, {"frequency_cm-1": 76, "symmetry": "Bu (⊥ b)", "relative_intensity": 0, "raman_active": false, "kinetic_energy": "In 67%, S 25%"}, {"frequency_cm-1": 77, "symmetry": "Bg", "relative_intensity": null, "raman_active": true, "kinetic_energy": "In 85%"}, {"frequency_cm-1": 82, "symmetry": "Au (∥ b)", "relative_intensity": 2, "raman_active": false, "kinetic_energy": "In 79%"}, {"frequency_cm-1": 89, "symmetry": "Bu (⊥ b)", "relative_intensity": 9, "raman_active": false, "kinetic_energy": "In 65%, S 31%"}, {"frequency_cm-1": 116, "symmetry": "Bu (⊥ b)", "relative_intensity": 0, "raman_active": false, "kinetic_energy": "K 71%, In 15%"}, {"frequency_cm-1": 126, "symmetry": "Ag", "relative_intensity": null, "raman_active": true, "kinetic_energy": "In 63%, S 37%"}, {"frequency_cm-1": 133, "symmetry": "Au (∥ b)", "relative_intensity": 39, "raman_active": false, "kinetic_energy": "S 92%", "motion": "stretches In–S"}, {"frequency_cm-1": 137, "symmetry": "Ag", "relative_intensity": null, "raman_active": true, "kinetic_energy": "In 76%, S 24%"}, {"frequency_cm-1": 144, "symmetry": "Bu (⊥ b)", "relative_intensity": 47, "raman_active": false, "kinetic_energy": "In 47%, S 47%"}, {"frequency_cm-1": 162, "symmetry": "Bu (⊥ b)", "relative_intensity": 19, "raman_active": false, "kinetic_energy": "In 76%, S 22%"}, {"frequency_cm-1": 182, "symmetry": "Bg", "relative_intensity": null, "raman_active": true, "kinetic_energy": "S 99%", "motion": "stretches In–S"}, {"frequency_cm-1": 188, "symmetry": "Au (∥ b)", "relative_intensity": 92, "raman_active": false, "kinetic_energy": "S 72%, In 28%", "motion": "stretches In–S"}, {"frequency_cm-1": 196, "symmetry": "Ag", "relative_intensity": null, "raman_active": true, "kinetic_energy": "S 70%, In 30%"}, {"frequency_cm-1": 200, "symmetry": "Ag", "relative_intensity": null, "raman_active": true, "kinetic_energy": "S 94%"}, {"frequency_cm-1": 201, "symmetry": "Bg", "relative_intensity": null, "raman_active": true, "kinetic_energy": "S 96%", "motion": "stretches In–S"}, {"frequency_cm-1": 218, "symmetry": "Bu (⊥ b)", "relative_intensity": 69, "raman_active": false, "kinetic_energy": "S 78%, In 22%", "motion": "stretches In–S"}, {"frequency_cm-1": 226, "symmetry": "Bu (⊥ b)", "relative_intensity": 100, "raman_active": false, "kinetic_energy": "S 81%, In 18%", "motion": "stretches In–S"}, {"frequency_cm-1": 227, "symmetry": "Bg", "relative_intensity": null, "raman_active": true, "kinetic_energy": "S 87%", "motion": "stretches In–S"}, {"frequency_cm-1": 229, "symmetry": "Au (∥ b)", "relative_intensity": 46, "raman_active": false, "kinetic_energy": "S 79%, In 21%", "motion": "stretches In–S"}, {"frequency_cm-1": 236, "symmetry": "Ag", "relative_intensity": null, "raman_active": true, "kinetic_energy": "S 84%, In 16%", "motion": "stretches In–S"}, {"frequency_cm-1": 253, "symmetry": "Bu (⊥ b)", "relative_intensity": 13, "raman_active": false, "kinetic_energy": "S 90%", "motion": "stretches In–S"}, {"frequency_cm-1": 257, "symmetry": "Bg", "relative_intensity": null, "raman_active": true, "kinetic_energy": "S 90%", "motion": "stretches In–S"}, {"frequency_cm-1": 259, "symmetry": "Ag", "relative_intensity": null, "raman_active": true, "kinetic_energy": "S 86%", "motion": "stretches In–S"}, {"frequency_cm-1": 263, "symmetry": "Au (∥ b)", "relative_intensity": 12, "raman_active": false, "kinetic_energy": "S 89%", "motion": "stretches In–S"}, {"frequency_cm-1": 275, "symmetry": "Bu (⊥ b)", "relative_intensity": 3, "raman_active": false, "kinetic_energy": "S 78%, In 21%", "motion": "stretches In–S"}, {"frequency_cm-1": 286, "symmetry": "Bu (⊥ b)", "relative_intensity": 12, "raman_active": false, "kinetic_energy": "S 82%, In 18%", "motion": "stretches In–S"}, {"frequency_cm-1": 286, "symmetry": "Ag", "relative_intensity": null, "raman_active": true, "kinetic_energy": "S 94%", "motion": "stretches In–S"}, {"frequency_cm-1": 294, "symmetry": "Ag", "relative_intensity": null, "raman_active": true, "kinetic_energy": "S 92%", "motion": "stretches In–S"}, {"frequency_cm-1": 298, "symmetry": "Bu (⊥ b)", "relative_intensity": 2, "raman_active": false, "kinetic_energy": "S 89%", "motion": "stretches In–S"}, {"frequency_cm-1": 315, "symmetry": "Ag", "relative_intensity": null, "raman_active": true, "kinetic_energy": "S 95%", "motion": "stretches In–S"}, {"frequency_cm-1": 356, "symmetry": "Bu (⊥ b)", "relative_intensity": 20, "raman_active": false, "kinetic_energy": "S 84%, In 16%", "motion": "stretches In–S"}, {"frequency_cm-1": 359, "symmetry": "Ag", "relative_intensity": null, "raman_active": true, "kinetic_energy": "S 88%", "motion": "stretches In–S"}]}}, "structure": {"cell": {"a": 19.099, "b": 3.878, "c": 9.316, "beta": 103.46}, "sites": [["K", "2a", 0, 0, 0], ["In", "2d", 0, 0.5, 0.5], ["In", "4i", 0.145, 0, 0.4091], ["In", "4i", 0.2129, 0, 0.8379], ["S", "4i", 0.0857, 0, 0.6241], ["S", "4i", 0.2618, 0, 0.3454], ["S", "4i", 0.3355, 0, 0.0251], ["S", "4i", 0.4315, 0, 0.7159]], "relaxed_in": "r²SCAN", "starting_structure": "a calculated one from the Materials Project"}, "ground_state": {"method": "r²SCAN", "program": "dft", "energy_above_hull_meV_per_atom": 0, "magnetic_order": "none"}, "notes_on_the_results": {"notes": ["The second strongest line, at 188 cm⁻¹, is 92% as strong as the strongest, so a small error could make them change places. No line or strength counts as a value, since the structure is unstable.", "The Born charges, as means over directions and each element's atoms, are 1.46 for K, 3.33 for In and −2.26 for S. A line's dipole needn't follow from the mean Born charges, since their principal values run from 1.15 to 1.71 for K, from 2.04 to 4.59 for In and from −3.13 to −1.54 for S.", "An imaginary frequency means that in r²SCAN the crystal would distort along that vibration. Moving the atoms along the vibration at 28i cm⁻¹ would lower the space group to Cm."]}, "run_times": {"this_property": ["r²SCAN DFPT Γ-point phonons, permittivity and Born charges with their ground state (14 atoms, 60 k-points, further k-points of its own for the field's response): 81 s on 16 vCPUs (AMD EPYC).", "r²SCAN DFPT Γ-point phonons with their ground state (14 atoms, 192 k-points): 94 s on 16 vCPUs (AMD EPYC).", "Together these used 47 vCPU-minutes."]}}